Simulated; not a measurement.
{"formula": "MnSbSe4", "space_group": "P2/m", "property": "orbital make-up of the electronic states", "method": {"name": "r²SCAN+rVV10, with Löwdin's projections of the states", "program": "our DFT code", "known_error": "In our tests on 61 crystals, our DFT code and VASP agreed within 0.05 eV on a centre and 1 point on a share nine times in ten, but another choice of orbitals often changes a share by 10 to 60% of itself, and typically moves a centre by 0.1 eV, or by 0.3 for an early metal's d and 0.7 for a metal's p."}, "notes": ["Our DFT code projects the states on free atoms' orbitals, made orthogonal by Löwdin's method, and our own script averages over energy, so counts and shares are approximate.", "A shell's centre is the mean energy of the middle 80% of its filled states, over all its element's atoms, and its marks are the means around their 10% and 90% points. Its count includes its share of the bonds, so a formally empty shell has one too.", "Energies are from the Fermi level, and states are counted down to −12 eV, or −17 for Sb 5s, Sb 5p and Se 4p. A shell may have gaps between its marks, so its centre is a mean and needn't be a level. Weight in a distant band can pull a mark far out, and the centre too.", "Densities of states are of both spins, and are converged to about 5%, except beside narrow peaks and in dips. Those at the Fermi level are averaged over about 0.1 eV, so beside a steep edge they take in its tail.", "The rest of the states lies in shells that aren't named, such as most elements' outer s, or in no orbital, as between the atoms. Most metals' empty p shells aren't projected on, so their neighbours' counts and shares take in part of that weight.", "These states are calculated without spin–orbit coupling, which would split Sb 5p and Se 4p.", "The remaining notes are on the crystal's structure and ground state.", "Without a U, r²SCAN+rVV10 can turn an insulating sulfide or selenide with moments into a metal, as r²SCAN did GaV₄S₈ in our tests, though most such metals had no gap in HSE06 either.", "r²SCAN+rVV10 can give a metal moments that are too large, or that the real one lacks, and can choose the wrong order."], "values": {"filled_shells": {"Mn 3d": {"electrons_per_atom": 5.4, "centre_eV": -3.55, "lower_mark_eV": -4.8, "upper_mark_eV": -1.9}, "Sb 5s": {"electrons_per_atom": 1.7, "centre_eV": -9.61, "lower_mark_eV": -14.6, "upper_mark_eV": -2.9}, "Sb 5p": {"electrons_per_atom": 2.6, "centre_eV": null, "lower_mark_eV": null, "upper_mark_eV": -2.4}, "Se 4p": {"electrons_per_atom": 4.4, "centre_eV": -3.1, "lower_mark_eV": -5.7, "upper_mark_eV": -1.1}}, "states_at_the_fermi_level_per_eV_per_atom": 0.36, "mean_states_per_eV_per_atom_in_ranges_from_the_fermi_level": {"−1.5 to 0 eV": 0.45, "−0.3 to 0 eV": 0.31, "0 to 0.3 eV": 0.38, "0 to 1.5 eV": 0.51}, "shares_at_the_fermi_level_percent": {"Se 4p": 60, "Mn 3d": 23, "Sb 5s": 11, "Sb 5p": 2, "the rest": 3}, "states_at_the_fermi_level_per_eV_per_atom_of_its_element": {"Mn 3d": 0.49, "Sb 5s": 0.25, "Sb 5p": 0.047, "Se 4p": 0.32}}, "structure": {"cell": {"a": 5.903, "b": 3.71, "c": 6.495, "beta": 91.31}, "sites": [["Mn", "1a", 0, 0, 0], ["Sb", "1f", 0, 0.5, 0.5], ["Se", "2m", 0.262, 0, 0.3093], ["Se", "2n", 0.2426, 0.5, 0.8593]], "relaxed_in": "r²SCAN+rVV10", "starting_structure": "a calculated one from the Alexandria database"}, "ground_state": {"method": "r²SCAN+rVV10", "program": "our DFT code", "energy_above_hull_meV_per_atom": 37, "magnetic_order": "ferromagnetic"}, "notes_on_the_results": {"notes": ["Part of Sb 5p lies far down, among the s bands, which pull its lower mark down to −13.6 eV, and can pull its centre too, which comes out at −5.57 eV, so neither is given as a value.", "Within 1.5 eV of the Fermi level the density of states, per eV and atom and averaged over about 0.1 eV, is highest (0.79) at −1.45 eV. Within 1.5 eV of the Fermi level it is lowest (0.22) at −0.50 eV."]}, "run_times": {"this_property": ["Our DFT code, r²SCAN+rVV10 single point with density of states (6 atoms, 360 k-points, 1,980-point k-mesh for the density of states, spin-polarised): 57 s on 16 vCPUs (AMD EPYC)."]}}